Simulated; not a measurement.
{"formula": "CuAlTe2", "space_group": "I-42d", "property": "Seebeck coefficient against doping and temperature", "of": {"carriers": "holes"}, "method": {"name": "Boltzmann equation at a constant relaxation time, on r²SCAN's bands with spin–orbit coupling and without rVV10", "program": "The DFT code and BoltzTraP2 26.3.1", "known_error": "In our only tests with gaps over 1 eV in r²SCAN, on three oxides and TiCoSb, whose gaps reach 2.2 eV, it fell short of all 14 measured coefficients, typically by a third."}, "notes": ["BoltzTraP2 interpolated the bands from 315 k-points that symmetry leaves distinct, and misses further points near the edges by about 2 meV.", "Each mass is that of one parabolic band with as many holes and the same conductivity or Seebeck coefficient.", "The values without an axis are for grains of all orientations side by side.", "While one sign of carrier conducts, the coefficient depends on how the relaxation time changes with energy, and not on its length. The second set of values has scattering in proportion to the density of states, which in doped crystals missed measurements by more, nearly always falling short, and sometimes had the wrong sign.", "Doping only moves the Fermi level in the static crystal's bands, which is crude at 10²¹ per cm³. Phonon drag and polarons are left out, and whether the crystal can be so doped or so heated isn't calculated.", "The remaining notes are on the crystal's structure and ground state.", "r²SCAN+rVV10 puts Cu's and Ag's filled d levels too high, so such a compound's gap is typically 0.6 to 1.1 eV too narrow, and can close.", "With spin–orbit coupling a gap in r²SCAN+rVV10 is usually too narrow, so it needn't be nearer the real one than the gap without."], "caution": "Some of these results are doubtful; see the notes after them.", "structure": {"cell": {"a": 6.015, "c": 11.953}, "sites": [["Cu", "4a", 0, 0, 0], ["Al", "4b", 0, 0, 0.5], ["Te", "8d", 0.2408, 0.25, 0.125]], "relaxed_in": "r²SCAN+rVV10", "starting_structure": "a calculated one from the Materials Project"}, "values": {"net_doping_per_cm3": [1e+18, 1e+19, 1e+20, 1e+21], "seebeck_coefficient_microvolt_per_K": {"300 K": [448, 262, 112, 40], "600 K": [570, 374, 194, 79], "900 K": [642, 445, 257, 115]}, "seebeck_coefficient_with_scattering_by_density_of_states_microvolt_per_K": {"300 K": [336, 164, 59, 6], "600 K": [470, 277, 116, 18], "900 K": [542, 346, 165, 35]}, "seebeck_coefficient_by_axis_microvolt_per_K": {"a": {"300 K": [457, 269, 112, 40], "600 K": [571, 375, 194, 78], "900 K": [642, 444, 256, 113]}, "c": {"300 K": [432, 250, 113, 41], "600 K": [566, 371, 195, 81], "900 K": [642, 446, 258, 118]}}, "conductivity_over_relaxation_time_1e18_per_ohm_m_s": {"300 K": [0.053, 0.52, 4.8, 35], "600 K": [0.047, 0.46, 4.4, 34], "900 K": [0.041, 0.41, 4.0, 32]}, "conductivity_over_relaxation_time_by_axis_1e18_per_ohm_m_s": {"a": {"300 K": [0.05, 0.49, 4.7, 35], "600 K": [0.045, 0.45, 4.3, 33], "900 K": [0.041, 0.4, 3.9, 31]}, "c": {"300 K": [0.06, 0.56, 4.9, 37], "600 K": [0.049, 0.48, 4.5, 36], "900 K": [0.043, 0.43, 4.1, 34]}}, "undoped_seebeck_coefficient_microvolt_per_K": {"900 K": -213}, "undoped_seebeck_coefficient_with_scattering_by_density_of_states_microvolt_per_K": {"900 K": 333}, "undoped_seebeck_coefficient_by_axis_microvolt_per_K": {"a": {"900 K": -233}, "c": {"900 K": -174}}, "undoped_conductivity_over_relaxation_time_1e18_per_ohm_m_s": {"900 K": 0.00063}, "undoped_conductivity_over_relaxation_time_by_axis_1e18_per_ohm_m_s": {"a": {"900 K": 0.00063}, "c": {"900 K": 0.00063}}, "undoped_carriers_of_each_sign_per_cm3": {"900 K": 6500000000000000.0}, "fermi_level_below_the_valence_band_top_eV": {"300 K": [-0.06, 0.01, 0.1, 0.33], "600 K": [-0.19, -0.07, 0.07, 0.32], "900 K": [-0.36, -0.18, 0.02, 0.29]}, "conductivity_mass_in_electron_masses": {"300 K": [0.53, 0.55, 0.59, 0.8], "600 K": [0.6, 0.61, 0.64, 0.83], "900 K": [0.68, 0.68, 0.71, 0.88]}, "seebeck_mass_in_electron_masses": {"300 K": [0.7, 0.75, 0.89, 1.3], "600 K": [0.9, 0.91, 0.99, 1.4], "900 K": [1.1, 1.1, 1.1, 1.4]}, "highest_power_factor_over_relaxation_time_1e10_W_per_m_K2_s": {"300 K": 6.0, "600 K": 21, "900 K": 42}, "doping_at_that_power_factor_per_cm3": {"300 K": 1e+20, "600 K": 1e+21, "900 K": 1e+21}, "seebeck_coefficient_at_that_power_factor_microvolt_per_K": {"300 K": 112, "600 K": 79, "900 K": 115}, "with_a_coefficient_of_at_least_100_microvolt_per_K": {"highest_power_factor_over_relaxation_time_1e10_W_per_m_K2_s": {"600 K": 21}, "doping_at_that_power_factor_per_cm3": {"600 K": 5e+20}, "seebeck_coefficient_at_that_power_factor_microvolt_per_K": {"600 K": 101}}, "gap_of_these_bands_eV": 1.57}, "ground_state": {"method": "r²SCAN+rVV10", "program": "dft", "energy_above_hull_meV_per_atom": 0, "magnetic_order": "none"}, "notes_on_the_results": {"notes": ["The bands have a gap of 1.57 eV, against a gap of 1.72 eV without spin–orbit coupling.", "Within 0.3 eV of their top, the valence bands have maxima at Γ (one valley) and at Γ (one valley, 0.05 eV lower).", "The undoped values hang on the gap, and the coefficient above all on the assumption that electrons and holes have the same relaxation time. At 900 K the two sets disagree even in its sign, so the bands alone don't settle it. At 900 K they hold only for a perfect crystal, since a real one's defects can outnumber so few carriers. At 900 K the coefficient can be tens of μV/K off, since the sums count no state over 18 kT from the Fermi level. At 300 and 600 K the gap is too wide for the sums to give them.", "The highest power factor is sought among the dopings of 10¹⁷ to 10²¹ per cm³ that give the coefficient the carriers' own sign, and leave the Fermi level within 0.5 eV of the gap. At 600 and 900 K it is still rising at one of those limits. At 600 K its coefficient is under 100 μV/K in size, so the carriers' own conduction of heat would leave a poor thermoelectric."]}, "run_times": {"this_property": ["r²SCAN single point, 2 runs (8 atoms): 5 s (75 k-points) and 18 s (200 k-points) on 4 vCPUs.", "r²SCAN single point with band energies, 2 runs (8 atoms, 75 k-points): 21 s (bands at 27 k-points) and 30 s (bands at 49 k-points) on 4 vCPUs (Intel Xeon).", "r²SCAN+SOC single point with band energies, 4 runs (8 atoms, 75 k-points): from 19 s (bands at 19 k-points) to 85 s (bands at 188 k-points) on 16 vCPUs, summing to 3.3 min.", "BoltzTraP2, band interpolation and Boltzmann transport (8 atoms, 20 bands, 315 irreducible k-points): 14 s on 4 vCPUs (AMD EPYC).", "BoltzTraP2, band interpolation and search for valleys (8 atoms, 20 bands, 315 irreducible k-points): 12 s on 4 vCPUs (AMD EPYC).", "Together these used 60 vCPU-minutes."]}}